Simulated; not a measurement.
{"formula": "LaNi2Au3", "space_group": "Imm2", "property": "Mössbauer parameters", "of": {"nucleus": "197Au"}, "method": {"name": "r²SCAN", "program": "dft", "known_error": "Those of linear gold(I) were 11 to 38% too small, and those of square-planar gold(III) up to 1.9 mm/s off, most of all where the measured one is near zero."}, "notes": ["Spin–orbit coupling is left out, which can move the gradients at and beside Au. In our tests it moved some heavy elements' by next to nothing, and Bi's in Bi₂Se₃ by over half.", "The line was fitted to shifts from −1.47 to +2.45 mm/s, so one outside that range may be further off."], "values": {"sites": {"Au1": {"isomer_shift_mm_per_s": null, "quadrupole_splitting_mm_per_s": 0.68, "Vzz_1e21_V_per_m2": 6.32, "asymmetry": 0.28, "Vzz_axis": "along a"}, "Au2": {"isomer_shift_mm_per_s": null, "quadrupole_splitting_mm_per_s": -3.36, "Vzz_1e21_V_per_m2": -31.7, "asymmetry": 0.01, "Vzz_axis": "at 35° to its shortest bond (to Ni)"}}}, "structure": {"cell": {"a": 5.487, "b": 5.29, "c": 7.249}, "sites": [["La", "2a", 0, 0, 0], ["Ni", "4d", 0, 0.2551, 0.3721], ["Au", "2b", 0, 0.5, 0.7277], ["Au", "4c", 0.2489, 0, 0.6145]], "relaxed_in": "r²SCAN", "starting_structure": "a guess, made by putting other elements into a structure that a learned potential had relaxed, and scaling its cell"}, "ground_state": {"method": "r²SCAN", "program": "dft", "energy_above_hull_meV_per_atom": 93, "magnetic_order": "none"}, "notes_on_the_results": {"notes": ["The parameters are for atoms at rest. Velocities are for the γ ray of 77.3 keV. The splitting has the sign of eQVzz, for the ground level's tabulated quadrupole moment Q of +547 mb (Stone, IAEA, INDC(NDS)-0833, 2021). A site's number counts its element's sites in the structure's order.", "At Au1 the isomer shift comes out as +2.79 mm/s.", "At Au2 the isomer shift comes out as +3.78 mm/s.", "By Löwdin's projections in the DFT code, Au1's d orbitals hold 9.71 electrons, and dxy + dx²−y² − (dxz + dyz)/2 − dz² is +0.01, with z along the axis of Vzz; Au2's d orbitals hold 9.62 electrons, and dxy + dx²−y² − (dxz + dyz)/2 − dz² is +0.03, with z along the axis of Vzz. These counts move charge from anions to cations, so they compare only between sites with like neighbours, and to about 0.03 electron. A positive imbalance makes Vzz more positive, but uneven p orbitals, which aren't counted, often outweigh it.", "The isomer shift is against a source in Pt, from the density at the nucleus by a straight line that is fitted to the measured shifts of 12 sites. It misses those by nearly a fifth of their range, so the shift isn't given as a value."]}, "run_times": {"this_property": ["r²SCAN single point with electric field gradients (6 atoms, 3,888 k-points): 1.7 min on 4 vCPUs (Intel Xeon).", "r²SCAN single point with electric field gradients on a coarser k-mesh as a check (6 atoms, 12×12×12 k-mesh): 2.0 min on 4 vCPUs (Intel Xeon).", "r²SCAN single point (6 atoms, 10×10×10 k-mesh): 51 s on 4 vCPUs (AMD EPYC).", "Together these used 18 vCPU-minutes."]}}